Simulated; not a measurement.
{"material": "amorphous Co₇₀B₂₅W₅", "nominal_atomic_percent": {"B": 25.0, "Co": 70.0, "W": 5.0}, "how_its_cells_were_made": "The learned potential PET-OMat-S 1.0 cooled 4 melts of about 100 atoms (starting temperature 2500 to 2600 K) at 70 to 73 K/ps, with its pressure corrected to DFT's, to 45% of their starting temperature, and then to 300 K in a few ps. VASP, in r²SCAN at one k-point, with collinear spin from a ferromagnetic start, then relaxed each glass's atoms and volume at 0 K. So fast a quench leaves more disorder than a real glass has, and the composition may really crystallise or unmix.", "cell": "Number 3 of 4. One cell's values scatter about the glass's.", "atoms_in_the_cell": {"B": 25, "Co": 69, "W": 5}, "structure": {"method": "A learned potential's quench, relaxed in r²SCAN by VASP.", "cubic_cell_side_angstrom": 9.849, "positions_angstrom": {"B": [[6.75, 5.31, 7.41], [7.5, 9.53, 0.66], [9.03, 4.54, 5.19], [0.35, 0.16, 6.98], [7.9, 4.35, 3.74], [3.58, 4.29, 0.05], [2.69, 2.17, 7.08], [9.5, 2.92, 6.2], [0.52, 5.12, 1.13], [6.98, 8.53, 6.55], [5.36, 3.09, 2.21], [5.51, 8.54, 5.36], [1.89, 7.15, 6.33], [0.61, 2.42, 9.69], [5.38, 2.52, 5.21], [9.63, 6.76, 7.4], [5.68, 7.69, 2.89], [4.25, 8.2, 0.37], [8.55, 2.12, 2.48], [2.5, 0.82, 3.67], [5.85, 0.47, 3.07], [7.1, 1.04, 6.96], [7.31, 2.76, 9.82], [8.81, 9.31, 4.41], [8.48, 6.21, 3.85]], "Co": [[2.8, 2.04, 9.18], [6.85, 3.47, 8.09], [0.27, 0.79, 3.33], [7.64, 7.86, 2.27], [9.03, 3.92, 9.6], [8.74, 1.44, 0.63], [3.28, 4.06, 7.84], [7.14, 5.31, 9.58], [0.5, 5.11, 3.43], [5.3, 4.4, 6.35], [4.85, 6.64, 4.42], [0.25, 3.25, 1.8], [7.37, 2.97, 5.85], [4.42, 1.86, 3.52], [1.26, 6.94, 1.69], [7.26, 7.82, 4.6], [6.95, 2.3, 3.6], [4.74, 4.89, 1.67], [2.35, 4.88, 1.99], [8.69, 2.05, 7.93], [0.99, 3.05, 7.75], [3.65, 0.45, 1.67], [4.99, 5.45, 8.65], [8.99, 8.39, 6.18], [9.7, 7.78, 3.49], [0.78, 0.61, 8.93], [7.88, 0.21, 2.76], [2.67, 0.13, 7.54], [7.74, 6.95, 7.72], [3.38, 2.82, 1.55], [3.66, 0.77, 5.52], [8.78, 0.95, 5.72], [5.98, 8.26, 8.93], [1.62, 4.21, 9.66], [4.35, 9.14, 3.7], [4.39, 0.26, 9.33], [8.67, 5.73, 1.77], [5.71, 9.06, 1.49], [1.94, 8.95, 2.69], [1.34, 1.72, 5.61], [3.67, 7.29, 2.25], [2.18, 6.79, 4.14], [1.49, 5.68, 7.69], [6.62, 5.9, 2.94], [1.48, 1.19, 1.33], [1.93, 2.81, 3.5], [5.27, 9.48, 7.12], [6.63, 1.03, 8.98], [5.2, 3.08, 9.79], [7.9, 7.46, 0.14], [3.56, 8.21, 5.79], [3.38, 5.73, 6.12], [1.03, 8.24, 7.88], [6.24, 1.52, 1.4], [1.32, 4.24, 5.62], [5.66, 6.76, 0.86], [2.29, 8.74, 0.18], [9.35, 2.9, 4.16], [3.4, 3.18, 5.46], [3.06, 6.26, 0.17], [0.1, 6.35, 5.5], [8.9, 4.76, 7.25], [6.17, 0.62, 5.08], [7.26, 3.8, 1.72], [5.57, 6.95, 6.7], [7.3, 5.55, 5.43], [5.65, 4.15, 4.01], [3.45, 4.82, 3.88], [0.03, 6.4, 9.44]], "W": [[9.78, 8.95, 0.98], [8.42, 9.37, 8.34], [4.95, 2.02, 7.35], [1.34, 9.11, 5.15], [3.54, 7.59, 8.1]]}}, "density": {"method": "The volume that VASP's r²SCAN gave after the learned potential's quench.", "known_error": "Against 31 measured amorphous metals it was 3% high on average, and its root-mean-square error in a change was 9%.", "g_per_cm3": 9.14}}